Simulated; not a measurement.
{"formula": "Y2Pd3P", "space_group": "Fmmm", "property": "relaxed structure and formation energy", "method": {"name": "r²SCAN", "program": "dft", "known_error": "On alloys and other crystals with few anions or none in our tests, it missed measured formation enthalpies by 0.05 eV per atom and volumes by 1.5% on average. Its competing phases and elements may have used any of our builds. Put on one zero, their energies agreed within 0.13 meV per atom in nine of ten, but about one magnetic run in fifty ended in another state."}, "notes": ["The hull is built from a list of measured and predicted phases of these elements, in the same method. Most of those were relaxed by a learned potential and then loosely by DFT, which in a few left the potential's cell as it was.", "In our tests the cohesive energies of 22 transition metals missed by 0.4 eV per atom on average, and a compound carries its elements' errors in proportion.", "The states at the Fermi level are averaged over about 0.1 eV.", "A label such as Y1 counts that element's sites, in the structure's order.", "The formation energy is relative to hcp Y (ferromagnetic in r²SCAN, unlike the real metal; the moments lower that metal by about 40 meV per Y atom), fcc Pd (ferromagnetic in r²SCAN, unlike the real metal; the moments lower that metal by about 10 meV per Pd atom) and black P (measured enthalpies usually start from red P or else from white P, which lies higher).", "Our list of phases has no other structure of this formula, so none was compared."], "values": {"formation_energy_eV_per_atom": -1.03, "energy_above_hull_meV_per_atom": 183, "cohesive_energy_eV_per_atom": 5.02, "band_gap_eV": 0.0, "states_at_fermi_level_per_eV_per_atom": 0.28, "unenhanced_sommerfeld_coefficient_mJ_per_K2_per_mol_of_atoms": 0.66, "density_g_per_cm3": 7.45, "volume_Å3_per_atom": 19.61, "magnetic_order": "none", "dimensions_of_bonding": 3, "is_polar": false, "nearest_neighbours_Å": {"Pd–P": 2.34, "Y–Pd": 3.01}, "neighbours": {"Y1": "8 Pd (4 at 3.01 and 4 at 3.07 Å), 4 P at 3.08 Å and 2 Y at 3.67 Å", "Y2": "10 Pd (4 at 3.05, 4 at 3.15 and 2 at 3.22 Å), 2 P at 3.13 Å and 1 Y at 3.58 Å", "Pd1": "1 P at 2.35 Å, 2 Pd at 2.63 Å and 6 Y (4 at 3.01 and 2 at 3.22 Å)", "Pd2": "1 P at 2.34 Å, 2 Pd at 2.62 and 2.63 Å and 6 Y (2 at 3.05, 2 at 3.07 and 2 at 3.15 Å)", "P": "3 Pd (2 at 2.34 and 1 at 2.35 Å) and 6 Y (4 at 3.08 and 2 at 3.13 Å)"}, "lowest_mixture_of_other_formulas": [{"formula": "YPd3", "space_group": "Pm-3m", "share_of_atoms": 0.667, "formation_energy_eV_per_atom": -0.883, "structure_is_from": "the Materials Project"}, {"formula": "YP", "space_group": "Fm-3m", "share_of_atoms": 0.333, "formation_energy_eV_per_atom": -1.872, "structure_is_from": "the Materials Project"}], "energy_above_that_mixture_meV_per_atom": 183}, "structure": {"cell": {"a": 7.347, "b": 8.508, "c": 15.061}, "sites": [["Y", "8f", 0.25, 0.25, 0.25], ["Y", "8g", 0.2436, 0, 0], ["Pd", "8i", 0, 0, 0.178], ["Pd", "16m", 0, 0.2366, 0.4129], ["P", "8i", 0, 0, 0.3341]], "relaxed_in": "r²SCAN", "before_relaxation": {"source": "a guess, made by putting other elements into a known structure and scaling its cell", "space_group": "Fmmm", "cell": {"a": 7.829, "b": 8.416, "c": 14.675}, "sites": [["Y", "8f", 0.25, 0.25, 0.25], ["Y", "8g", 0.2401, 0, 0], ["Pd", "8i", 0, 0, 0.1771], ["Pd", "16m", 0, 0.2357, 0.4124], ["P", "8i", 0, 0, 0.3343]]}}, "notes_on_the_results": {"notes": ["DFT reaches this structure both by itself and after a learned potential has taken the relaxation's first steps. No distortion of lower symmetry was looked for, except any that an order of spins or orbitals brings, so the crystal may be unstable against one.", "Through its 4 P, Y1 shares edges with 4 Y, and corners with 12 Y (Y–P–Y 88 to 133°). Through its 2 P, Y2 shares an edge with 1 Y, and corners with 8 Y (Y–P–Y 88 to 133°). That count leaves out Pd.", "No lower state came from starting with parallel spins.", "It has no gap, as the valence and conduction bands overlap, by at least 0.58 eV."]}, "run_times": {"relaxation_and_ground_state": ["The learned potential PET-MAD, first guess at the structure, which DFT may not use (12 atoms): 12 s on 4 vCPUs (AMD EPYC).", "r²SCAN single point, 5 runs (12 atoms): from 10 s (147 k-points, light settings) to 17 s (147 k-points, spin-polarised, light settings) on 4 vCPUs (AMD EPYC), summing to 69 s.", "r²SCAN single point (12 atoms, 384 k-points): 9 s on 16 vCPUs (AMD EPYC).", "r²SCAN relaxation (12 atoms, 189 k-points, 6 steps): 15 s on 16 vCPUs (AMD EPYC).", "r²SCAN relaxation, 2 runs (12 atoms, 75 k-points): 12 s (2 steps) and 16 s (5 steps) on 4 vCPUs (AMD EPYC).", "r²SCAN single point with band energies, 2 runs (12 atoms, 192 k-points): 16 s (bands at 193 k-points) and 29 s (bands at 536 k-points) on 16 vCPUs (AMD EPYC).", "r²SCAN single point with band energies (12 atoms, 192 k-points, bands at 18 k-points): 16 s on 4 vCPUs (AMD EPYC).", "Together these used 27 vCPU-minutes."]}}